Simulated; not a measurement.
{"film": "NiSi", "face": "NiSi(010)", "precursor": "Ni(acac)2", "co_reactants": ["Si2Cl6", "H2"], "abbreviations": {"Hacac": "acetylacetone (enol), C5H8O2", "acac": "acetylacetonate, C5H7O2"}, "about": "A calculated cycle of thermal atomic layer deposition (ALD), in growth on one face of the film itself, so it says nothing of nucleation on another material. Its values are calculated, and use a measurement only where they say so. The precursor and the process may never have been tried, and volatility wasn't calculated. * marks an adsorbed species, (g) a gas and (s) a solid. Formulas show which atoms are joined, and no multiple bonds.", "caveat": "In rev-vdW-DF2's tests of this slab with Cl, CO and an adatom, a finer k-mesh than the energies' moved an energy of adsorption by up to 0.01 eV (0.9%), a wider cell (where the site was the same) by 0.05 eV (3.9%), and more held layers by 0.03 eV (2.3%), where the percentages are of those energies' mean size. Large adsorbates in the wide cell also shift the top atoms sideways, by up to 0.5 Å, which those tests don't cover. ", "series": ["Thermal ALD on NiSi(010) with Si2Cl6 and then H2, in which the metal's precursor changes", "Thermal ALD on NiSi(010) from Ni(acac)2, in which the co-reactant changes", "Thermal ALD from Ni(acac)2 and Si2Cl6 and then H2, in which the film or its face changes"], "conditions": "Ni(acac)2 at 10 Pa for 2 s, then Si2Cl6 at 100 Pa for 10 s, then H2 at 100 Pa for 10 s, each followed by 5 s in vacuum.", "method": {"slab": "The slab was cut from the crystal at rev-vdW-DF2's lattice (a = 5.156, b = 3.364, c = 5.600 Å), and is 6.7 Å thick, with its lowest 40% of atoms held and Ni and Si outermost. In rev-vdW-DF2 its surface energy is 16% above that of the lowest face that was tried, (111), at chemical potentials midway between those of the film's equilibria with its two neighbouring solids.", "dft": "Plane-wave PAW DFT in our DFT code. Each adsorbed fragment and each step was calculated alone on a slab about 11 to 14 Å wide. Learned potentials proposed poses and paths, and rev-vdW-DF2 gave the structures and the adsorbates' harmonic vibrations. r²SCAN+rVV10, optB88-vdW and RPBE are single points on those. optB88-vdW is close kin to rev-vdW-DF2, so their agreement shows little. RPBE has no dispersion, and can leave a molecule unbound on those structures, which acts as a false barrier to its landing, so its kinetics means little for bulky precursors.", "network": "The steps were listed by rule: the loss of each ligand, the scissions of small fragments, chosen transfers of H and of ligands, and the ways to volatile products. A step outside that list may be faster. A metal complex or silane that any of our cycles doses is taken only in the pose in which it lands, even where a step makes it on the face. Some have a form that is lower by 0.2 to about 2 eV, so such a step can be far too slow. A larger ligand breaks down only by the one or two routes that a rough search with the learned potential PET-MAD found easiest, and takes H in one order. That choice matters: for one Ru precursor, adding other cycles' carbon fragments cut the growth 7 to 600 times, and the precursor's own deposition thousands of times.", "rates": "Harmonic transition-state theory, on the adsorbates' own modes less a saddle's lowest, with those under 50 cm⁻¹ raised to that, and ideal gases with their full entropy. There's no tunnelling, and equivalent paths count once. Diffusion and a molecule's landing in its adsorbed state are assumed to have no barrier. An atom joins or leaves a solid, with no barrier, as a bare adatom. On a flat face a lone one usually lies well above the solid, so the last ligand may leave more easily at a real step or island. A metal atom can also do so with one of the face's O, as at a kink, and in a further run with one halogen. Either can give etching, which may or may not be real. Where DFT's layers of a compound film's own elements, or of Al or Zn, gather into islands, atoms also pass straight between those and the solids, which can speed etching as well as growth, though a step's values are a lone adatom's. Other atoms first have to leave theirs.", "simulation": "Our own mean-field rate equations, with 15 sites a nm² and nothing fitted to measurements, ran from the clean face for up to 100 cycles. Residues can go on building up for thousands, so even a growth that isn't marked as still changing may later fall, or stop. By-products never return, one with a metal, Si or B but no C or H leaves no faster than its vapour pressure in that functional allows (where it isn't also a reactant, and the calculated solids and 100 Pa of O2 can make it up; RPBE's is often many powers of ten above the others', and can give false etching), and the face keeps its structure. In a cycle, residues stay on top and block the face, and a solid that their chemical potentials favour is only noted. The precursor was also run by itself, on the steps that all its cycles on this face share, and once more with its metal's carbides, nitrides, oxides and phosphides free to grow and one atomic layer of the film within reach. Any carbon of its own can also become graphite, with no barrier, in a third such run, and in no other. In those three its own O, and its N except on a nitride, are crowded as its other fragments are. No other solid has a surface of its own, so the model can miss the growth of an oxide that ends a real window. The cycles ended sooner only where they repeated exactly, or were very slow to integrate. Any others are marked as still changing if their deposit varied by over 5% plus 0.005 atoms a nm² in the last 30, unless they swing. A swing's mean can depend on the time steps. The metal and each calculated compound of the film's two elements can grow, with no barrier to nucleation or to mixing, though a bare metal atom reaches a compound only through its pure solid, and one atomic layer of the earlier film can react in each cycle, or in the whole of a reactant's run by itself. Many windows rest on that depth. Si or B that nothing takes up stays adsorbed, so its dose limits itself by assumption. Bare foreign adatoms that are under 1e-20 a site name no solid, unless the face also holds islands of them, or bare carbon chains.", "crowding": "A fragment's binding weakens as in DFT's layers of it, or of one with the same two or more atoms other than H, and steeply beyond the densest, which a small cell can make too sharp for a large ligand. Any other, and NH3, is raised by the layer's spreading pressure times its van der Waals footprint, and if it's volatile by at most its binding. Any attraction in DFT's layers is left out, unless single atoms gather into islands. A gas with a calculated vapour pressure counts as volatile above 1e-4 Pa, a sharp switch that can itself start or stop the growth. Only this cycle's own layers lend their curves, so another cycle on this face may crowd the same fragment differently. A molecule that may lie on top of the layer takes almost no room, so one that evaporates slowly can pile up past a layer. A metal complex's saddle is raised as its reactants are, and any other by the mean of its two sides. There are no hydrogen bonds between unlike species, so NH3 and H2O are hindered too much. In 5678 of our rev-vdW-DF2 calculations of a fragment or a saddle in a layer of another, made after this rule was chosen, the mean rise was 0.52 eV, and 0.80 eV by this rule, whose mean error was 0.50 eV (77% of the rises' mean size). 40% of those layers were of O, CO, Cl or F, and 75% on pure metals. A full layer can jam, since a step's products need their whole size in it, which can give a false lack of growth. Growth can be very sensitive to those sizes: making one residue 7% smaller cut one cycle's a hundredfold, and giving fragments that differ only in H their own sizes, in place of one, moved some onsets by over 200 K, in several functionals alike. The model also assumes that H crowds only H, that bare metal atoms crowd only each other, that a co-reactant's own O, N, halogen, Si, B, Al or Zn species crowd only each other (but for O beside a halide or oxide precursor), and that all the rest crowd each other. In DFT's layers those groups do crowd each other. The assumption stands in for a real layer's defects and for reactions on top of it, so the groups' amounts can add up to more than a real face holds. One further run has a single group. Where a layer was calculated in two cells, and its lone fragment binds more strongly in the wider one than in the narrower, that gain is left out, as is any smaller repulsion."}, "checks_against_measurements": ["This model missed our pass mark against published processes (70% of each outcome right, and temperatures within 50 K, better than guessing their median and 75% in order). So did an earlier version, whose cases guided its changes. It ran at its own doses, on flat faces, and is fitted to no case, but wasn't built blind to any. Growth counted, self-limited or not, at any temperature that the paper tried, unless one foreign solid stayed favoured. The figures are rev-vdW-DF2's. Its new cases are too few for a pass. Of 6 processes that grew the metal, it grew it in 3, but all of those are just old cases with one more dose. In 6 that grew an oxide or a nitride, it grew no metal, but nothing else either. For 7 precursors, its temperatures of decomposition were a mean 219 K from the published ones (42% of the absolute temperature; +162 K with its sign), or 120 K (23%; +40 K) if their carbon can become graphite, against 85 K for guessing their median. Many of the published ones are only upper bounds, and one is disputed. On the old cases, which are no test of the changes, it grew the metal in 19 of the 24 that did (RPBE in 4, and rev-vdW-DF2 in 2 if every adsorbate crowds every other), and wrongly in 3 of the 11 that didn't. It was off by 78 K (16%; +58 K) in 18 lowest reported temperatures of growth, against 47 K for guessing, and by 267 K (50%; +255 K) in 8 of decomposition, or 126 K (24%; +37 K) with graphite, against 86 K. Temperatures outside 50 to 650 °C count as those ends, and without graphite 9 of the 15 precursors didn't decompose below 650 °C. Most of the processes that grew the metal burn the ligands of Ru, Rh or Ir, and none confirms the model's growth from a chloride, or of a silicide or an aluminide.", "The model also missed our pass mark on published processes for Co, Cu, Ni, Pt, W and four nitrides, with no silicide or aluminide among them. They were listed beforehand, but the model was then changed after runs on closely related cycles, and a few weren't calculated. In rev-vdW-DF2 it grew the metal in 13 of 15 that did (7 if every adsorbate crowds every other, and 4 in RPBE), though two of those were only a Cu precursor's own decomposition. The count stayed at 13 until more of nitrogen's steps were added, which made it 14, but that came after these results had been seen, so the gain is no test. It grew the metal in just 2 of 12 more that had been set aside as poorer tests. It grew a conducting nitride in 2 of 10 that did, and only from 450 °C. Of 28 that gave an oxide, another nitride or nothing, it wrongly grew the conductor in 11 (4 with that crowding), and nothing in 14. With O₂ or O₃ as the only co-reactant, all 12 processes of Co, Cu, Ni and W really gave oxides, but it gave the metal in 7. It was off by a mean 122 K (23% of the absolute temperature; +89 K with its sign) in 11 lowest reported temperatures of growth, most of all on the nitrides, against 79 K for guessing their median. In 11 temperatures of decomposition, many only bounds and none on Cu or Ni, it was off by 264 K (51%; +264 K), or 135 K (26%; +84 K) with graphite, against 66 K. Those figures count as 650 °C the 2 that didn't grow below that, and the 7 that didn't decompose (1 with graphite).", "Against the tabulated enthalpies of 26 whole reactions of 12 precursors (halides, carbonyls and RuO₄), for each molecule of precursor, the mean absolute error was 1.57 eV (47% of the mean size) in rev-vdW-DF2, 1.59 (47%) in r²SCAN+rVV10, 1.94 (57%) in optB88-vdW and 1.76 (52%) in RPBE. Every one was too far uphill in every method, so the methods' spread doesn't show this error. VASP repeated three of them in all but RPBE, and was a further 0.05 to 0.36 eV uphill (2% to 13% of the error). In rev-vdW-DF2, 93 differences between them of over 0.3 eV (5.1 on average) were 15% off, and 95% had the right sign. So rev-vdW-DF2 missed our pass mark (0.5 eV and 15%). For 3 that burn two precursors' ligands, the mean absolute error was 5.53 eV (8.9% of the mean size) in rev-vdW-DF2, 4.46 (7.1%) in r²SCAN+rVV10, 5.67 (9.1%) in optB88-vdW and 4.88 (7.8%) in RPBE. So rev-vdW-DF2 missed our pass mark (the same).", "Against 15 barriers of small molecules on Ru, Rh, Ir and NiAl, derived from measurements (three are those of functionals that match molecular beams, one of them RPBE), the mean absolute error was 0.41 eV (46% of the mean size) in rev-vdW-DF2, 0.50 (55%) in r²SCAN+rVV10, 0.35 (39%) in optB88-vdW and 0.16 (18%) in RPBE. On average rev-vdW-DF2 put the 7 from the gas 0.56 eV (77%) too low, the 5 splittings on the surface 0.29 eV (31%) too low and the 3 recombinations 0.28 eV (22%) too high. In rev-vdW-DF2, 29 differences between them of over 0.2 eV (0.87 on average) were 58% off, and 86% had the right sign. So rev-vdW-DF2 missed our pass mark (0.2 eV and 25%, with differences under 50% off and 85% right in sign). RPBE met it. Trends between faces are barely tested. No measured case had a halogen, a precursor or a large ligand, or was on Mo or a silicide.", "Against 9 binding energies of H, O and small molecules on Ru, Rh and Ir, derived from measurements, the mean absolute error was 0.33 eV (29% of the mean size) in rev-vdW-DF2, 0.49 (43%) in r²SCAN+rVV10, 0.33 (29%) in optB88-vdW and 0.29 (25%) in RPBE. In rev-vdW-DF2, all of them were too strong. RPBE's error is mostly that of NH₃ and two alkanes, which it binds too weakly or not at all. In rev-vdW-DF2, 7 differences between them of over 0.2 eV (0.61 on average) were 25% off, and 100% had the right sign. So rev-vdW-DF2 missed our pass mark (0.2 eV and 25%, with differences under 50% off and 85% right in sign). Trends between faces are barely tested. No measured case had a halogen, a precursor or a large ligand, or was on Mo or a compound."], "this_network": {"fragments": 85, "steps": {"with a saddle": 115, "with no saddle on their lowest proposed path": 3, "with an estimated top": 5, "dropped, since a fragment of theirs falls apart by itself": 1}, "layers": 17}, "how_steps_are_given": "Each functional's list is the reaction energy and the barrier (electronic, in eV), and log10 of the rate constant per second at 200, 300 and 400 °C. All are for the bare face, and count from reactants that lie apart, so crowding changes them. A rate is the constant times each reactant's coverage, and a landing's is for one site at its dose's pressure. The bonds and the prefactor are rev-vdW-DF2's, and the prefactor goes with the electronic barrier at 300 °C. The lists of fastest steps rank only scissions, chosen transfers and desorption, and not additions or most other reverse steps, which may be faster.", "cycle": {"simulation": "rev-vdW-DF2's at 425 °C", "outcome": "self-limited growth, with solid SiO2 favoured", "its mean cycle's balance for each Ni atom, to two figures, without traces but with side reactions, which an endless supply of gas can make huge": "Ni(acac)2(g) + 0.49 Si2Cl6(g) + 3.9 H2(g) → 0.021 Ni3Si2(s) + 0.92 NiSi(s) + 1.3 CH2CHCHCCH2(g) + 0.54 CH2CCHCCH(g) + 0.091 C2H4(g) + 0.21 C2H2(g) + 0.064 CO(g) + 2.9 HCl(g) + 3.9 H2O(g)", "doubt": "For its gases to leave at 425 °C, the model's crowding has to weaken their binding: CH2CCHCCH's by at least 1.4 eV. On a real face they may stay, or react in another way.", "route": "One closed route along that cycle's net flows, for one unit of NiSi. Others run beside it, so its net reaction needn't be the balance.", "net": {"reaction": "Ni(acac)2(g) + 1/2 Si2Cl6(g) + 9/2 H2(g) → NiSi(s) + 2 CH2CHCHCCH2(g) + 3 HCl(g) + 4 H2O(g)", "electronic energy, and free energy at 200, 300 and 400 °C with each gas at 1 bar, in eV": {"rev-vdW-DF2": [4.39, 1.72, 1.12, 0.54], "r²SCAN+rVV10": [4.91, 2.24, 1.64], "optB88-vdW": [4.83, 2.15, 1.56, 0.98], "RPBE": [3.31, 0.64, 0.04, -0.54]}, "by_other_methods": {"about": "Enthalpy at 298 K, partly from measurement. The gases and the solid's free atoms are in each method, in Gaussians, with rev-vdW-DF2's vibrations. The atoms condense by their elements' measured enthalpies of sublimation (CRC Handbook, 2000), and a compound forms from its elements in rev-vdW-DF2. It has no spin–orbit coupling, whose lowering of a heavy atom would put deposition further downhill. No rate or simulation uses it. Against the tabulated enthalpies of 12 reductions of gaseous halides and oxides by H₂, the mean absolute error was 0.46 eV (20% of the mean size) in ωB97M-V, 0.55 (23%) in ωB97M(2) and 0.35 (15%) in CCSD(T). So ωB97M-V missed our pass mark (0.5 eV and 15%). On the 26 reactions by which the slabs' methods were checked, the mean absolute error was 0.72 eV (21% of the mean size) in ωB97M-V, 0.85 (25%) in ωB97M(2) and 0.32 (9.4%) in CCSD(T). On the 3 that burn ligands, the mean absolute error was 1.68 eV (2.7% of the mean size) in ωB97M-V, 1.68 (2.7%) in ωB97M(2) and 0.32 (2.1%) in CCSD(T) (on the 1 that gave a value). No scored case had Rh or Ir. The double hybrid ωB97M(2) can break down on Ni and Co complexes: it gives 4.0 eV for Ni(CO)4 → Ni + 4 CO, over twice CCSD(T)'s 1.9. No scored case had Co.", "enthalpy_at_25_°C_eV": {"CCSD(T)": 3.97, "ωB97M-V": 3.96, "ωB97M(2)": 4.66}}}, "doses": [{"dose": "Ni(acac)2", "sum": "Ni(acac)2(g) + 3 Si* → NiSi(s) + 2 SiOC(CH3)(CHC(CH3)(O))*", "steps": [{"step": "Ni(acac)2(g) → Ni(acac)2*", "rev-vdW-DF2": [-3.76, 0.0, 3.7, 3.7, 3.6], "r²SCAN+rVV10": [-4.14, 0.0, 3.7, 3.7, 3.6], "optB88-vdW": [-3.74, 0.0, 3.7, 3.7, 3.6], "RPBE": [-1.7, 0.0, 3.7, 3.7, 3.6]}, {"step": "Ni(acac)2* → Ni(acac)* + acac*", "note": "Its top isn't a converged saddle, but is held where a learned potential's was.", "rev-vdW-DF2": [-1.42, 0.16, 10.4, 10.7, 10.9], "r²SCAN+rVV10": [-1.78, 0.14, 10.6, 10.9, 11.1], "optB88-vdW": [-1.31, 0.14, 10.6, 10.9, 11.1], "RPBE": [8.6, 9.2, 9.7], "log10_prefactor": 12.2}, {"step": "Ni(acac)* → Ni* + acac*", "note": "Its lowest proposed path had no saddle. Any further barrier is the height of a pose on that path over the lowest one.", "rev-vdW-DF2": [-1.33, 0.68, 6.9, 8.2, 9.2], "r²SCAN+rVV10": [-1.51, 0.69, 6.8, 8.2, 9.1], "optB88-vdW": [-1.33, 0.67, 6.9, 8.3, 9.2], "RPBE": [-1.31, 0.57, 8.0, 9.2, 10.0], "log10_prefactor": 14.2}, {"step": "acac* + Si* → SiOC(CH3)(CHC(CH3)(O))*", "times": "2", "rev-vdW-DF2": [0.51, 1.41, -1.3, 1.3, 3.1], "r²SCAN+rVV10": [0.7, 1.7, -4.4, -1.2, 1.0], "optB88-vdW": [0.4, 1.38, -1.0, 1.5, 3.3], "RPBE": [0.3, 1.37, -0.9, 1.6, 3.4], "bonds_at_the_saddle": "O–Si 2.52 Å", "log10_prefactor": 13.7}, {"step": "Ni* → Ni(s)", "reaction_energy_eV": {"rev-vdW-DF2": 0.43, "optB88-vdW": 0.39, "RPBE": 0.47}}, {"step": "Ni(s) + Si* → NiSi(s)", "reaction_energy_eV": {"rev-vdW-DF2": -0.71, "r²SCAN+rVV10": -0.65, "optB88-vdW": -0.7, "RPBE": -0.67}}]}, {"dose": "Si2Cl6", "sum": "1/2 Si2Cl6(g) + 2 Si* → 3 SiCl*", "steps": [{"step": "Si2Cl6(g) → Si2Cl6*", "times": "1/2", "rev-vdW-DF2": [-0.54, 0.0, 4.7, 4.7, 4.5], "r²SCAN+rVV10": [-0.64, 0.0, 4.7, 4.7, 4.6], "optB88-vdW": [-0.71, 0.0, 4.7, 4.7, 4.6], "RPBE": [0.53, 0.53, -5.6, -4.4, -3.5]}, {"step": "Si2Cl6* → 2 SiCl3*", "times": "1/2", "note": "Its top is the highest of several saddles.", "rev-vdW-DF2": [-1.65, 0.27, 9.5, 10.0, 10.3], "r²SCAN+rVV10": [-1.9, 0.24, 9.8, 10.2, 10.5], "optB88-vdW": [-1.55, 0.35, 8.6, 9.3, 9.7], "RPBE": [-1.12, 0.84, 3.4, 5.0, 6.1], "bonds_at_the_saddle": "Si–Si 2.36 Å", "log10_prefactor": 12.4}, {"step": "SiCl3* → SiCl2* + Cl*", "rev-vdW-DF2": [-0.71, 0.1, 11.0, 11.2, 11.3], "r²SCAN+rVV10": [-0.87, 0.12, 10.9, 11.1, 11.2], "optB88-vdW": [-0.66, 0.17, 10.3, 10.6, 10.8], "RPBE": [-0.67, 0.31, 8.8, 9.4, 9.8], "bonds_at_the_saddle": "Si–Cl 2.67 Å", "log10_prefactor": 12.1}, {"step": "SiCl2* → SiCl* + Cl*", "rev-vdW-DF2": [0.41, 8.3, 9.1, 9.6], "r²SCAN+rVV10": [-0.32, 0.52, 7.1, 8.1, 8.8], "optB88-vdW": [-0.3, 0.41, 8.3, 9.1, 9.6], "RPBE": [-0.4, 0.43, 8.1, 8.9, 9.4], "bonds_at_the_saddle": "Si–Cl 2.30 Å", "log10_prefactor": 12.7}, {"step": "Cl* + Si* → SiCl*", "times": "2", "rev-vdW-DF2": [-0.02, 7.5, 8.4, 9.0], "r²SCAN+rVV10": [0.08, 0.62, 5.8, 7.0, 7.8], "optB88-vdW": [-0.05, 0.42, 7.9, 8.7, 9.3], "RPBE": [-0.17, 0.45, 7.6, 8.5, 9.1], "bonds_at_the_saddle": "Si–Cl 2.17 Å", "log10_prefactor": 12.4}]}, {"dose": "H2", "sum": "2 SiOC(CH3)(CHC(CH3)(O))* + 9/2 H2(g) + 3 SiCl* → 2 CH2CHCHCCH2(g) + 3 HCl(g) + 4 H2O(g) + 5 Si*", "steps": [{"step": "H2(g) → H2*", "times": "9/2", "rev-vdW-DF2": [-0.1, 0.0, 4.6, 4.6, 4.6], "r²SCAN+rVV10": [-0.2, 0.0, 5.6, 5.4, 5.3], "optB88-vdW": [-0.05, 0.0, 4.1, 4.2, 4.3], "RPBE": [0.11, 0.11, 2.4, 2.8, 3.1]}, {"step": "H2* → 2 H*", "times": "9/2", "rev-vdW-DF2": [-0.8, 0.35, 9.9, 10.4, 10.8], "r²SCAN+rVV10": [-1.01, 0.33, 10.0, 10.5, 10.8], "optB88-vdW": [-0.84, 0.4, 9.4, 10.0, 10.4], "RPBE": [-0.77, 0.39, 9.4, 10.0, 10.4], "bonds_at_the_saddle": "H–H 1.38 Å", "log10_prefactor": 13.5}, {"step": "SiOC(CH3)(CHC(CH3)(O))* + H* → SiHOC(CH3)(CHC(CH3)(O))*", "times": "2", "rev-vdW-DF2": [0.24, 0.63, 6.8, 7.9, 8.7], "r²SCAN+rVV10": [0.28, 0.79, 5.0, 6.5, 7.5], "optB88-vdW": [0.22, 0.66, 6.4, 7.6, 8.4], "RPBE": [0.41, 0.64, 6.7, 7.8, 8.6], "bonds_at_the_saddle": "Si–H 2.48 Å", "log10_prefactor": 13.4}, {"step": "SiHOC(CH3)(CHC(CH3)(O))* → acac* + SiH*", "times": "2", "rev-vdW-DF2": [-0.66, 0.06, 12.2, 12.3, 12.3], "r²SCAN+rVV10": [-0.78, 0.07, 12.0, 12.1, 12.2], "optB88-vdW": [-0.57, 0.07, 12.1, 12.2, 12.3], "RPBE": [-0.67, 0.07, 12.1, 12.2, 12.2], "bonds_at_the_saddle": "O–Si 2.32 Å", "log10_prefactor": 12.8}, {"step": "acac* → CH3C(O)CHC(CH2)O* + H*", "times": "2", "rev-vdW-DF2": [0.0, 1.08, 2.6, 4.3, 5.6], "r²SCAN+rVV10": [-0.13, 1.7, 3.6, 5.0], "optB88-vdW": [0.02, 1.17, 1.7, 3.6, 5.0], "RPBE": [0.07, 1.28, 0.4, 2.6, 4.1], "bonds_at_the_saddle": "C–H 1.65 Å", "log10_prefactor": 13.9}, {"step": "CH3C(O)CHC(CH2)O* → CH2C(O)CHC(CH2)O* + H*", "times": "2", "rev-vdW-DF2": [0.03, 0.89, 4.6, 6.0, 7.0], "r²SCAN+rVV10": [-0.04, 0.92, 4.2, 5.7, 6.8], "optB88-vdW": [0.03, 0.97, 3.7, 5.3, 6.4], "RPBE": [0.19, 1.1, 2.3, 4.1, 5.4], "bonds_at_the_saddle": "C–H 1.60 Å", "log10_prefactor": 13.8}, {"step": "CH2C(O)CHC(CH2)O* → CH2CCHC(CH2)O* + O*", "times": "2", "rev-vdW-DF2": [-0.71, 1.42, -1.0, 1.5, 3.3], "r²SCAN+rVV10": [-0.78, 1.61, -3.0, -0.2, 1.9], "optB88-vdW": [-0.75, 1.45, -1.2, 1.3, 3.1], "RPBE": [-0.63, 1.51, -1.9, 0.7, 2.6], "bonds_at_the_saddle": "C–O 1.96 Å", "log10_prefactor": 14.0}, {"step": "CH2CCHC(CH2)O* → CH2CCHCCH2* + O*", "times": "2", "rev-vdW-DF2": [-0.92, 1.0, 3.0, 4.8, 6.0], "r²SCAN+rVV10": [-1.0, 1.4, 3.4, 4.9], "optB88-vdW": [-0.99, 1.01, 3.0, 4.8, 6.0], "RPBE": [-0.94, 1.03, 2.7, 4.6, 5.9], "bonds_at_the_saddle": "C–O 1.92 Å", "log10_prefactor": 13.6}, {"step": "SiH* → Si* + H*", "times": "2", "rev-vdW-DF2": [-0.1, 0.12, 11.7, 11.8, 12.0], "r²SCAN+rVV10": [-0.2, 0.1, 11.9, 12.0, 12.1], "optB88-vdW": [-0.05, 0.16, 11.3, 11.5, 11.7], "RPBE": [-0.04, 0.22, 10.6, 10.9, 11.2], "bonds_at_the_saddle": "Si–H 1.96 Å", "log10_prefactor": 12.9}, {"step": "CH2CCHCCH2* + H* → CH2CHCHCCH2*", "times": "2", "note": "Its top isn't a converged saddle, but is held where a learned potential's was.", "rev-vdW-DF2": [-0.04, 0.96, 3.1, 4.8, 6.0], "r²SCAN+rVV10": [0.03, 1.04, 2.2, 4.1, 5.4], "optB88-vdW": [-0.05, 1.05, 2.1, 4.0, 5.3], "RPBE": [-0.1, 0.96, 3.0, 4.8, 6.0], "log10_prefactor": 13.2}, {"step": "CH2CHCHCCH2* → CH2CHCHCCH2(g)", "times": "2", "rev-vdW-DF2": [3.38, 3.38, -15.3, -9.1, -4.8], "r²SCAN+rVV10": [3.94, 3.94, -21.2, -14.0, -9.0], "optB88-vdW": [3.27, 3.27, -14.1, -8.1, -4.0], "RPBE": [1.93, 1.93, 0.2, 3.6, 6.0], "log10_prefactor": 20.6}, {"step": "SiCl* + H* → HCl* + Si*", "times": "3", "note": "Its top isn't a converged saddle, but is held where a learned potential's was.", "rev-vdW-DF2": [1.57, 1.57, -2.2, 0.8, 2.8], "r²SCAN+rVV10": [1.74, 1.74, -4.0, -0.7, 1.6], "optB88-vdW": [1.63, 1.63, -2.9, 0.1, 2.1], "RPBE": [1.62, 1.62, -3.4, -0.5, 1.6], "log10_prefactor": 14.6}, {"step": "HCl* → HCl(g)", "times": "3", "rev-vdW-DF2": [0.23, 0.23, 11.7, 12.0, 12.2], "r²SCAN+rVV10": [0.28, 0.28, 11.2, 11.6, 11.8], "optB88-vdW": [0.26, 0.26, 11.5, 11.8, 12.1], "RPBE": [-0.13, 0.0, 13.0, 13.1, 13.1], "log10_prefactor": 14.1}, {"step": "H* + O* → OH*", "times": "4", "rev-vdW-DF2": [0.49, 1.49, -1.9, 0.8, 2.6], "r²SCAN+rVV10": [0.55, 1.73, -4.4, -1.3, 0.9], "optB88-vdW": [0.56, 1.6, -3.0, -0.1, 1.9], "RPBE": [0.38, 1.53, -2.3, 0.5, 2.4], "bonds_at_the_saddle": "O–H 1.37 Å", "log10_prefactor": 13.9}, {"step": "OH* + H* → H2O*", "times": "4", "rev-vdW-DF2": [1.04, 1.2, 0.4, 2.6, 4.1], "r²SCAN+rVV10": [1.22, 1.34, -1.1, 1.3, 3.0], "optB88-vdW": [1.28, -0.4, 1.9, 3.5], "RPBE": [1.02, 1.21, 0.3, 2.4, 4.0], "bonds_at_the_saddle": "O–H 1.23 Å", "log10_prefactor": 13.1}, {"step": "H2O* → H2O(g)", "times": "4", "rev-vdW-DF2": [0.6, 0.6, 9.9, 10.9, 11.6], "r²SCAN+rVV10": [0.77, 0.77, 8.1, 9.4, 10.3], "optB88-vdW": [0.57, 0.57, 10.3, 11.2, 11.8], "RPBE": [0.15, 0.15, 13.0, 13.1, 13.1], "log10_prefactor": 16.2}]}]}, "competing_reactions": {"fastest_steps_of_each_reactant_and_ligand": {"Ni(acac)2*": [{"step": "Ni(acac)2* → Ni(acac)* + acac*", "values": "as above"}, {"step": "Ni(acac)2* → Ni(CH3C(O)CHC(CH2)O)(acac)* + H*", "rev-vdW-DF2": [-0.51, 3.6, 5.3, 6.6], "r²SCAN+rVV10": [-0.7, 1.11, 3.1, 4.9, 6.2], "optB88-vdW": [-0.53, 1.02, 4.0, 5.7, 6.9], "RPBE": [-0.53, 1.03, 3.9, 5.6, 6.8], "bonds_at_the_saddle": "C–H 1.53 Å", "log10_prefactor": 14.6}, {"step": "Ni(acac)2* + H* → Ni(acac)* + Hacac*", "note": "Its top isn't a converged saddle, but is held where a learned potential's was.", "rev-vdW-DF2": [-0.47, 1.3, 3.3, 4.6], "r²SCAN+rVV10": [-0.65, 1.32, -0.7, 1.6, 3.2], "optB88-vdW": [-0.29, 1.22, 0.3, 2.5, 4.0], "RPBE": [0.55, 1.0, 3.0, 4.4], "log10_prefactor": 13.2}, {"step": "Ni(acac)2* → Ni(acac)2(g)", "rev-vdW-DF2": [3.76, 3.76, -20.8, -13.8, -9.0], "r²SCAN+rVV10": [4.14, 4.14, -24.8, -17.1, -11.8], "optB88-vdW": [3.74, 3.74, -20.6, -13.6, -8.8], "RPBE": [1.7, 1.7, 1.2, 4.3, 6.5], "log10_prefactor": 19.2}], "Si2Cl6*": [{"step": "Si2Cl6* → Si2Cl6(g)", "rev-vdW-DF2": [0.54, 0.54, 11.9, 12.7, 13.1], "r²SCAN+rVV10": [0.64, 0.64, 10.8, 11.8, 12.5], "optB88-vdW": [0.71, 0.71, 10.1, 11.2, 12.0], "RPBE": [-0.53, 0.0, 13.0, 13.1, 13.1], "log10_prefactor": 17.5}, {"step": "Si2Cl6* → 2 SiCl3*", "values": "as above"}, {"step": "Si2Cl6* → SiCl2SiCl3* + Cl*", "note": "Its top is the highest of several saddles.", "rev-vdW-DF2": [-1.47, 0.27, 9.5, 10.0, 10.3], "r²SCAN+rVV10": [-1.72, 0.25, 9.7, 10.2, 10.5], "optB88-vdW": [-1.34, 0.35, 8.6, 9.3, 9.7], "RPBE": [-0.75, 0.83, 3.5, 5.1, 6.1], "bonds_at_the_saddle": "Si–Cl 2.12 Å", "log10_prefactor": 12.4}], "H2*": [{"step": "H2* → H2(g)", "rev-vdW-DF2": [0.1, 0.1, 13.0, 13.1, 13.1], "r²SCAN+rVV10": [0.2, 0.2, 13.0, 13.1, 13.1], "optB88-vdW": [0.05, 0.05, 13.0, 13.1, 13.1], "RPBE": [-0.11, 0.0, 13.0, 13.1, 13.1], "log10_prefactor": 13.9}, {"step": "H2* → 2 H*", "values": "as above"}], "acac*": [{"step": "acac* → CH3C(O)CHC(CH2)O* + H*", "values": "as above"}]}, "the_precursor_alone": {"about": "One dose and purge of the precursor on the clean face at 400 °C, in rev-vdW-DF2's simulation.", "gases_given_off_less_taken_up_per_nm2": {"H2(g)": 4.1, "Ni(acac)2(g)": -2.7, "C2H2(g)": 1.4, "CH2CCHCCH(g)": 0.88, "CH2CHCHCCH2(g)": 0.78}, "left_on_each_nm2": {"O*": 6.7, "SiOC(CH3)(CHC(CH3)(O))*": 1.9, "CH2CCHCCH*": 0.9, "Si*": 0.58, "Ni*": 0.58, "CH2CCHC*": 0.18}, "doubt": "For its gases to leave at 400 °C, the model's crowding has to weaken their binding: CH2CCHCCH's by at least 1.5 eV. On a real face they may stay, or react in another way.", "one_of_its_routes": "5 NiSi(s) + Ni(acac)2(g) → 3 Ni2Si(s) + 2 SiOC(CH3)(CHC(CH3)(O))*", "steps": [{"step": "Ni(acac)2(g) → Ni(acac)2*", "values": "as above"}, {"step": "Ni(acac)2* → Ni(acac)* + acac*", "values": "as above"}, {"step": "Ni(acac)* → Ni* + acac*", "values": "as above"}, {"step": "Ni* → Ni(s)", "values": "as above"}, {"step": "SiHOC(CH3)(CHC(CH3)(O))* → SiOC(CH3)(CHC(CH3)(O))* + H*", "times": "2", "rev-vdW-DF2": [-0.24, 0.38, 9.6, 10.3, 10.8], "r²SCAN+rVV10": [-0.28, 0.51, 8.3, 9.2, 9.8], "optB88-vdW": [-0.22, 0.44, 9.0, 9.8, 10.3], "RPBE": [-0.41, 0.23, 11.3, 11.7, 11.9], "bonds_at_the_saddle": "Si–H 2.48 Å", "log10_prefactor": 13.7}, {"step": "acac* + SiH* → SiHOC(CH3)(CHC(CH3)(O))*", "times": "2", "rev-vdW-DF2": [0.66, 0.71, 5.4, 6.7, 7.7], "r²SCAN+rVV10": [0.78, 0.86, 3.9, 5.5, 6.6], "optB88-vdW": [0.57, 0.63, 6.3, 7.4, 8.3], "RPBE": [0.67, 0.74, 5.1, 6.5, 7.5], "bonds_at_the_saddle": "O–Si 2.32 Å", "log10_prefactor": 13.0}, {"step": "2 NiSi(s) → Ni2Si(s) + Si*", "times": "3", "reaction_energy_eV": {"rev-vdW-DF2": 0.1, "r²SCAN+rVV10": 0.01, "optB88-vdW": 0.14, "RPBE": 0.05}}, {"step": "Ni(s) + Si* → NiSi(s)", "values": "as above"}, {"step": "Si* + H* → SiH*", "times": "2", "rev-vdW-DF2": [0.1, 0.22, 10.6, 11.0, 11.2], "r²SCAN+rVV10": [0.2, 0.3, 9.8, 10.3, 10.7], "optB88-vdW": [0.05, 0.21, 10.7, 11.1, 11.3], "RPBE": [0.04, 0.26, 10.2, 10.6, 10.9], "bonds_at_the_saddle": "Si–H 1.96 Å", "log10_prefactor": 12.9}]}, "by_thermodynamics": {"about": "Each reactant's most favourable overall reaction by itself or with the film, whatever its rate, among the calculated solids and this network's gases, by rev-vdW-DF2's free energy at 300 °C.", "Ni(acac)2": {"reaction": "25 NiSi(s) + Ni(acac)2(g) → 13 Ni2Si(s) + 2 SiO2(s) + 10 SiC(s) + 7 H2(g)", "electronic energy, and free energy at 200, 300 and 400 °C with each gas at 1 bar, in eV": {"rev-vdW-DF2": [-10.33, -14.33, -14.87, -15.39], "r²SCAN+rVV10": [-12.26, -16.26, -16.8, -17.32], "optB88-vdW": [-11.49, -15.49, -16.03, -16.55], "RPBE": [-6.59, -10.59, -11.13, -11.65]}, "agreement": "The functionals agree on the sign at 300 °C, where they differ by up to 5.67 eV, or 39% of its mean size."}, "Si2Cl6": {"reaction": "1/2 NiSi(s) + Si2Cl6(g) → 1/2 NiSi2(s) + 3/2 SiCl4(g)", "electronic energy, and free energy at 200, 300 and 400 °C with each gas at 1 bar, in eV": {"rev-vdW-DF2": [-0.1, -0.37, -0.42], "r²SCAN+rVV10": [-0.21, -0.48, -0.53, -0.57], "optB88-vdW": [-0.01, -0.28, -0.33, -0.38], "RPBE": [-0.12, -0.39, -0.44, -0.49]}}, "H2": "none"}, "decomposition_in_the_gas": {"method": "Single points in Gaussian bases in our DFT code, on PBE0-D3(BJ) structures, for the single steps that a search with the learned potential OrbMol-v2 found likeliest. Saddles have transition-state theory's rates, and bonds that break without one a ceiling, from rejoining at every collision. The rates are for 10 Pa of the vapour in 100 Pa of N2, and are forward ones alone, so less is lost where the products rejoin. Surfaces, chains and routes of several steps aren't counted, and can be far faster. Against 5 measured rates of silanes' and aluminium alkyls' eliminations at high pressure, the rates were off by a mean factor of 18.1 in ωB97M-V, 19.8 in PBE0-D3(BJ) and 86.0 in r²SCAN-D4. As free-energy barriers, in ωB97M-V, 8 differences between them of over 0.2 eV (0.68 on average) were 29% off, and 100% had the right sign. So ωB97M-V missed our pass mark (tenfold, with differences under 50% off and 85% right in sign). No transition metal's rate was checked, nor the slowing at low pressure. These rates aren't in the simulation.", "Ni(acac)2": {"fastest_at_400_°C": "Ni(acac)2 → Ni(acac)(CH3) + CH3C(O)CHCO", "doubts": ["Some of these results are doubtful; see the notes after them."], "log10 of a ceiling on the calculated channels' forward rate per second at 200, 300 and 400 °C": {"ωB97M-V": [-10.2, -6.0, -3.0], "PBE0-D3(BJ)": [-9.4, -5.3, -2.4], "r²SCAN-D4": [-10.0, -4.3, -0.3], "ωB97M(2)": [-12.4, -6.2, -1.9], "CCSD(T)": [-10.5, -4.7, -0.6]}, "notes_on_the_results": {"doubts": ["The fastest channel, Ni(acac)2 → Ni(acac)(CH3) + CH3C(O)CHCO, needs a change of spin, so its real rate may be lower by many powers of ten.", "ωB97M-V's barrier of Ni(acac)2 → Ni(acac)(CH3) + CH3C(O)CHCO is 31 kJ/mol above CCSD(T)'s 192 (both electronic), so the main value is unsure."]}}, "Si2Cl6": {"fastest_at_400_°C": "Si2Cl6 → SiCl4 + SiCl2", "log10 of the calculated channels' forward rate per second at 200, 300 and 400 °C": {"ωB97M-V": [-7.2, -3.5, -1.0], "PBE0-D3(BJ)": [-7.7, -3.9, -1.3], "r²SCAN-D4": [-7.7, -4.0, -1.3], "ωB97M(2)": [-8.3, -4.4, -1.7], "CCSD(T)": [-8.8, -4.8, -2.1]}}, "H2": {"fastest_at_400_°C": "H2 → 2 H", "log10 of a ceiling on the calculated channels' forward rate per second at 200, 300 and 400 °C": {"ωB97M-V": [-39.8, -31.6, -25.8], "PBE0-D3(BJ)": [-38.0, -30.1, -24.5], "r²SCAN-D4": [-39.4, -31.3, -25.6], "ωB97M(2)": [-39.8, -31.6, -25.8], "CCSD(T)": [-40.2, -31.9, -26.1]}}}}, "simulated_growth": {"about": "Simulated every 25 °C. Growth is the metal's atoms a nm² in the last cycle, and counts from 0.15. It's unlimited, as in chemical vapour deposition, if it's over 30 or if a dose of the precursor by itself still deposits over a quarter as much after 200 to 1,900 s of it, on the shared steps, which lack any traps or routes that this cycle's add. That deposit may then still be changing, by tenfold or more. What one reactant deposits otherwise is named at about that share, and etching is a net loss of the metal. Such rates assume an endless supply of gas. Self-limited growth needn't be saturated, since the cycle may clear the residues that stop a reactant by itself. A window is where growth is self-limited, the metal's share of the deposit is within 9 at.% of the film's, the precursor doesn't go on depositing with its residues, and no foreign solid is named. One is named only if it's favoured at the end of every dose (in unlimited growth, of the precursor's), among the elements and the incomplete set of compounds, nearly all binary, that were calculated. The face also has to hold over one atom a nm² of each of its foreign elements, even if only in whole ligands, so a solid may be favoured within a window too. Of several, the one that gains most for each of its atoms is named, though another may be more stable. Where the cycles swing, and no solid passes that test in all of them, one that passes it in over half of them is named. Wherever growth passed those tests as self-limited, up to five cycles were also run with the precursor's dose 100 times as long, and likewise with that of any co-reactant with Al or Zn. The precursor's part of a deposit is its metal, and that co-reactant's is all the rest. Unless that part was then under 4.5 atoms a nm², or under 7.5 times the usual growth, whole runs followed with the dose 10 and 100 times as long, and one that swings gives its mean. A rise from one length to the next is steep if each usual dose's length adds over 0.15 atoms a nm², and over a quarter of the usual growth. Growth doesn't count as self-limited where that part passes 45 atoms a nm² (80 for the precursor on a metal, with a co-reactant of Si or B, or with one of Al or Zn where the precursor alone deposits under 0.15) with or after a steep rise, even if it then levels off. Where the hundredfold dose gave under 45, but over 13.5 and over 22.5 times the usual growth, a dose 1,000 times as long was run too, which counts only if its own rise is steep. All those runs start from the clean face, which a longer dose can poison sooner, so a rise can be missed. The amounts are given up to 400 °C, and not for the further runs. All four functionals put every checked deposition from a halide, a carbonyl or RuO4 too far uphill, by about half of its enthalpy's mean size, so a lack of growth, or etching, may be false even where they agree.", "doubt": "As the precursor lands, a ligand already lets go of much of its hold on the metal, so its binding includes that, and its first barriers aren't those of the whole molecule. Whether a search finds such a form is partly chance, and can make similar precursors' binding differ by over 2 eV. The precursor's carbon has no sink in the model's main runs, so any that stays shuts the face, and limits the growth by assumption. A lack of deposition by the precursor alone, or a window's upper end, is therefore no sign that it's stable. In the other limit, if its carbon can also become graphite with no barrier, which may be too easy, the precursor alone still stops up to 650 °C in rev-vdW-DF2. Other residues, or fragments that don't reach bare C, can still shut the face, so that is no sign of stability either. At 350 to 400 °C in rev-vdW-DF2 the cycles don't settle, but swing, and their mean is given. Such swings need the model's uniform layer, and may not be real. Near or below the simulated amounts of O*, DFT's layers rebuild the face or react, so their saturation is unsure, and a real face may go on reacting.", "rev-vdW-DF2": {"outcomes": {"50 to 400 °C": "no growth of NiSi, with solid SiO2 favoured", "425 to 475 °C": "self-limited growth, with solid SiO2 favoured", "500 to 575 °C": "self-limited growth, off the film's composition, with solid SiO2 favoured", "600 to 650 °C": "self-limited growth, off the film's composition"}, "°C": [100, 150, 200, 250, 300, 350, 400], "Ni in a cycle": [0, 0, 0, 0, 0.0074, 0.034, 0.11], "Si in a cycle": [0, 0, 0, 0, 0.0073, 0.034, 0.11], "Ni from the precursor alone, with no sink for its carbon": [0, 0, 0, 0, 0, 0, 0], "Ni from the precursor alone, if its residues can form solids, and its carbon graphite, with no barrier": [0, 0, 0, 0, 0, 0, 0], "where_the_layer_swings_from_cycle_to_cycle_so_that_the_last_ones'_mean_is_given": "350 to 500 °C", "C left in broken ligands by its first dose": [23, 23, 23, 21, 21, 20], "at_400_°C_where_the_cycles_give_no_growth": {"left_on_each_nm2": {"Si*": 6.7, "SiOC(CH3)(CHC(CH3)(O))*": 0.091, "Ni*": 0.071}}}, "r²SCAN+rVV10": {"°C": [100, 150, 200, 250, 300, 350, 400], "Ni in a cycle": [0, 0, 0, 0, 0, 0.035, 0.2], "Si in a cycle": [0, 0, 0, 0, 0, 0.017, 0.18], "Ni from the precursor alone, with no sink for its carbon": [0, 0, 0, 0, 0, 0, 0.0095], "Ni from the precursor alone, if its residues can form solids, and its carbon graphite, with no barrier": [0, 0, 0, 0, 0, 0, 0], "still_changing_in_the_last_cycle": "100 °C", "where_the_layer_swings_from_cycle_to_cycle_so_that_the_last_ones'_mean_is_given": "450 to 475 °C", "C left in broken ligands by its first dose": [23, 23, 23, 22, 21, 20], "at_375_°C_where_the_cycles_give_no_growth": {"most_limiting_step": "None was confirmed. Making CH2CHCHCCH2* → CH2CHCHCCH2(g) ten times faster both ways raises the growth a few cycles later from 0.1 to 0.17, the most of 29 tried that pile up no residue, but that gain fades. Over the last 20 of 200 more cycles the mean growth is 0.12 with that haste, and 0.1 without. No other step was followed so long."}}, "optB88-vdW": {"outcomes": {"50 to 525 °C": "no growth of NiSi, with solid SiO2 favoured", "550 to 600 °C": "self-limited growth, off the film's composition, with solid SiO2 favoured", "625 to 650 °C": "self-limited growth, off the film's composition"}, "°C": [100, 150, 200, 250, 300, 350, 400], "Ni in a cycle": [0, 0, 0, 0, 0, 0, 0], "Si in a cycle": [0, 0, 0, 0, 0, 0, 0], "Ni from the precursor alone, with no sink for its carbon": [0, 0, 0, 0, 0, 0, 0], "Ni from the precursor alone, if its residues can form solids, and its carbon graphite, with no barrier": [0, 0, 0, 0, 0, 0, 0], "still_changing_in_the_last_cycle": "450 °C", "where_the_layer_swings_from_cycle_to_cycle_so_that_the_last_ones'_mean_is_given": "475 to 550 °C", "C left in broken ligands by its first dose": [23, 23, 20, 20, 18, 11], "at_400_°C_where_the_cycles_give_no_growth": {"most_limiting_step": "OH* + H* → H2O*, in the dose and purge of H2. Its barrier on the bare face is 1.28 eV. Made ten times faster both ways, it raises the growth a few cycles later from 0.0023 to 0.02, the most of 31 tried that pile up no residue. Over the last 20 of 200 more cycles the mean growth is 0.033 with that haste, and 0.0042 without."}}, "RPBE": {"°C": [100, 150, 200, 250, 300, 350, 400], "Ni in a cycle": [0.0072, 0.0084, 0, 0, 0, 0.015, 0.022], "Si in a cycle": [0, 0, 0, 0, 0, 0.0065, 0.0063], "Ni from the precursor alone, with no sink for its carbon": [0, 0.0073, 0, 0, 0, 0, 0], "Ni from the precursor alone, if its residues can form solids, and its carbon graphite, with no barrier": [0, 0.0073, 0, 0, 0, 0, 0], "still_changing_in_the_last_cycle": "150 and 400 to 475 °C", "C left in broken ligands by its first dose": [12, 18, 0], "at_400_°C_where_the_cycles_give_no_growth": {"most_limiting_step": "OH* + H* → H2O*, in the dose and purge of H2. Its barrier on the bare face is 1.21 eV. Made ten times faster both ways, it raises the growth a few cycles later from 0.017 to 0.13, the most of 19 tried that pile up no residue. Over the last 20 of 200 more cycles the mean growth is 0.2 with that haste, and 0.016 without."}}, "rev-vdW-DF2, if every adsorbate crowds every other": {"50 to 525 °C": "no growth of NiSi, with solid SiO2 favoured", "550 to 600 °C": "self-limited growth, off the film's composition, with solid SiO2 favoured", "625 to 650 °C": "self-limited growth, off the film's composition"}, "rev-vdW-DF2, if a metal atom can join or leave the film with one halogen, as at a kink": {"50 to 400 °C": "no growth of NiSi, with solid SiO2 favoured", "425 to 475 °C": "self-limited growth, with solid SiO2 favoured", "500 to 575 °C": "self-limited growth, off the film's composition, with solid SiO2 favoured", "600 to 650 °C": "self-limited growth, off the film's composition"}}, "one_simulated_cycle": {"about": "The mean of the last 27 of the 100 cycles, which swing, of rev-vdW-DF2's simulation at 425 °C, on each nm². Only the largest amounts are given.", "doses": [{"dose": "Ni(acac)2", "gases_given_off_less_taken_up": {"Ni(acac)2(g)": -0.19, "H2(g)": 0.16, "CH2CCHCCH(g)": 0.099, "C2H2(g)": 0.028}, "left_after_its_purge": {"O*": 10, "Si*": 5.8, "SiOC(CH3)(CHC(CH3)(O))*": 0.41, "Ni*": 0.061}, "change_in_solids": {"NiSi(s)": 0.49, "NiSi2(s)": 0.081, "Ni3Si2(s)": -0.079, "Ni2Si(s)": -0.045}}, {"dose": "Si2Cl6", "gases_given_off_less_taken_up": {"Si2Cl6(g)": -0.092}, "left_after_its_purge": {"O*": 10, "Si*": 5.3, "SiCl*": 0.5, "SiOC(CH3)(CHC(CH3)(O))*": 0.36}, "change_in_solids": {"NiSi(s)": 0.3, "Ni3Si2(s)": -0.065, "Ni2Si(s)": -0.036}}, {"dose": "H2", "gases_given_off_less_taken_up": {"H2(g)": -0.88, "H2O(g)": 0.74, "HCl(g)": 0.55, "CH2CHCHCCH2(g)": 0.24, "C2H4(g)": 0.017, "C2H2(g)": 0.013, "CO(g)": 0.0078}, "left_after_its_purge": {"O*": 10, "Si*": 6.5, "SiOC(CH3)(CHC(CH3)(O))*": 0.14, "Ni*": 0.11}, "change_in_solids": {"NiSi(s)": -0.62, "Ni3Si2(s)": 0.15, "NiSi2(s)": -0.098, "Ni2Si(s)": 0.083}}]}, "simulated_window_up_to_400_°C": {"rev-vdW-DF2": "none", "r²SCAN+rVV10": "none", "optB88-vdW": "none", "RPBE": "none", "agreement": "No functional has one.", "rev-vdW-DF2, if every adsorbate crowds every other": "none", "rev-vdW-DF2, if a metal atom can join or leave the film with one halogen, as at a kink": "none", "self-limited growth, without the window's other conditions": {"rev-vdW-DF2": "none", "r²SCAN+rVV10": "400 °C", "optB88-vdW": "none", "RPBE": "none"}}}